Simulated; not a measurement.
{"formula": "BaSrMgCl6", "space_group": "P-31c", "property": "spin–orbit splittings at the band edges", "method": {"name": "r²SCAN with spin–orbit coupling", "program": "dft", "known_error": "In our tests on 11 semiconductors with no atom heavier than tellurium, r²SCAN's split-off energies were typically 5% under the measured ones (in Carrier and Wei, arXiv:cond-mat/0403409), while its gaps are usually too narrow, and its spin splittings have had only one test against measurement (Sakano et al., arXiv:1205.3005)."}, "notes": ["The bands, and so the gap, were made self-consistent with spin–orbit coupling, with no atom moved.", "The crystal has an inversion, which with time reversal keeps every level twofold, so no band's spins are split.", "The remaining notes are on the crystal's structure and ground state.", "The gap of a halide in r²SCAN+rVV10 is typically 25 to 35% too narrow, by our tests."], "structure": {"cell": {"a": 7.034, "c": 12.682}, "sites": [["Ba", "2b", 0, 0, 0], ["Sr", "2c", "1/3", "2/3", 0.25], ["Mg", "2d", "2/3", "1/3", 0.25], ["Cl", "12i", 0.0384, 0.3798, 0.6347]], "relaxed_in": "r²SCAN+rVV10", "starting_structure": "a calculated one from the Alexandria database"}, "values": {"r²SCAN_gap_without_the_coupling_eV": 6.07, "r²SCAN_gap_with_the_coupling_eV": 6.06, "valence_top_at": "Γ", "conduction_bottom_at": "Γ", "valence_spin_splitting_meV": 0, "valence_spin_splitting_coefficient_α_eV_Å": 0, "conduction_spin_splitting_meV": 0, "conduction_spin_splitting_coefficient_α_eV_Å": 0}, "ground_state": {"method": "r²SCAN+rVV10", "program": "dft", "energy_above_hull_meV_per_atom": 82, "magnetic_order": "none"}, "notes_on_the_results": {"notes": ["Without the coupling, neither edge is a threefold level that lies clear of the other bands, so no split-off energy is given."]}, "run_times": {"this_property": ["r²SCAN single point, 2 runs (18 atoms): 11 s (32 k-points) and 17 s (75 k-points) on 4 vCPUs (Intel Xeon).", "r²SCAN single point with band energies (18 atoms, 32 k-points, bands at 24 k-points): 10 s on 16 vCPUs (Intel Xeon).", "r²SCAN single point with band energies (18 atoms, 32 k-points, bands at 15 k-points): 18 s on 4 vCPUs (Intel Xeon).", "r²SCAN+SOC single point with band energies (18 atoms, 32 k-points, with a search for the band edges over many further k-points): 25 s on 16 vCPUs (Intel Xeon).", "Together these used 12 vCPU-minutes."]}}